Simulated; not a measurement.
{"formula": "Ca4BiPO", "space_group": "I4mm", "property": "lattice thermal conductivity", "of": {"temperature_K": 300}, "method": {"name": "the phonons' Boltzmann equation with three-phonon, four-phonon and isotope scattering, and wave-like tunnelling between branches, on forces from r²SCAN", "program": "The DFT code, phono3py 4.13 and FourPhonon 1.3, with our own scripts for the force constants", "known_error": "In our test of r²SCAN near 300 K on 7 crystals with such strongly damped phonons, it was typically a factor of 1.4 from the measured value, and mostly too low."}, "notes": ["Bi and P are ordered here on sites with like surroundings, over which a real sample may mix them at random. The conductivity is the ordered model's. Scattering by disorder is left out, so the disordered alloy's may be several times lower, above all where it mixes unlike masses.", "The conductivity is a mean over directions, for the perfect lattice as it is at 0 K, whether or not that survives to this temperature.", "The force constants were fitted to the forces in 148 randomly displaced supercells, with Born charges found by perturbation theory with r²SCAN.", "The strongest bonds set the cubic forces' share, which says little of a loosely held atom.", "The carriers' medians are weighted by the heat that each mode carries, and that of the free path needn't be the product of the other two. These medians follow whichever modes still carry the heat, so more scattering can raise them.", "Branches are counted from the lowest at each wavevector.", "The phonons' mesh has 2,250 wavevectors, and a listed mode's share of the heat is that of all its equivalent wavevectors together. The modes nearest Γ also stand for the longer waves that the mesh misses, so their shares, and those of the lowest frequencies, depend on the mesh.", "Tunnelling between branches is in the conductivity, and is left out of the shares of the heat and of the medians.", "An element's sites are numbered in the order in which the structure lists them.", "Wavevectors q are in the reciprocal axes of the conventional cell.", "The vibrations are calculated without spin–orbit coupling, which can shift them with such heavy atoms.", "The remaining notes are on the crystal's structure and ground state.", "Without spin–orbit coupling, the gap in r²SCAN of a compound of Pb, Bi or Po can be far wider than the real one, as it is in PbTe and Bi₂Te₃.", "With spin–orbit coupling a gap in r²SCAN is usually too narrow, so it needn't be nearer the real one than the gap without."], "caution": "Some of these results are doubtful; see the notes after them.", "structure": {"cell": {"a": 4.585, "c": 16.238}, "sites": [["Ca", "2a", 0, 0, 0], ["Ca", "2a", 0, 0, 0.3528], ["Ca", "4b", 0, 0.5, 0.1549], ["Bi", "2a", 0, 0, 0.8031], ["P", "2a", 0, 0, 0.5308], ["O", "2a", 0, 0, 0.1409]], "relaxed_in": "r²SCAN", "starting_structure": "a calculated one from the Open Quantum Materials Database"}, "values": {"conductivity_W_per_m_K": 2.5, "conductivity_by_axis_W_per_m_K": {"a": 2.7, "b": 2.7, "c": 2.2}, "isotopically_pure_conductivity_W_per_m_K": 2.5, "conductivity_in_100_nm_grains_W_per_m_K": 1.7, "conductivity_by_axis_within_one_100_nm_grain_W_per_m_K": {"a": 2.0, "b": 2.0, "c": 1.2}, "frequency_below_which_heat_is_carried_in_100_nm_grains_cm-1": {"50%": 56, "90%": 288}, "percent_of_heat_by_the_lowest_three_branches_in_100_nm_grains": 60, "lattice_thermal_diffusivity_mm2_per_s": 1.6, "isochoric_heat_capacity_MJ_per_m3_K": 1.56, "heat_carriers": {"median_free_path_nm": 42, "median_speed_km_per_s": 2.6, "median_lifetime_ps": 16, "percent_of_heat_capacity_that_carries_half_the_heat": 0.63}, "frequency_below_which_heat_is_carried_cm-1": {"50%": 43, "90%": 242}, "percent_of_heat_by_frequency_cm-1": {"0 to 50": 61, "50 to 100": 13, "100 to 150": 6, "150 to 200": 6, "200 to 250": 5, "250 to 300": 3, "300 to 350": 3, "over 350": 3}, "percent_of_heat_by_branch": {"1": 25, "2": 22, "3": 26, "4": 0, "5": 0, "6": 3, "7 to 21": 24}, "modes_that_carry_the_most_heat": [{"branch": 3, "at": "q = (1/15, 0, 1/5)", "equivalent_wavevectors": 8, "frequency_cm-1": 30, "speed_km_per_s": 4.5, "lifetime_ps": 42, "percent_of_heat": 5.1}, {"branch": 1, "at": "q = (1/15, 0, 0)", "equivalent_wavevectors": 4, "frequency_cm-1": 14, "speed_km_per_s": 3.0, "lifetime_ps": 120, "percent_of_heat": 3.7}, {"branch": 3, "at": "q = (0, 0, 1/5)", "equivalent_wavevectors": 2, "frequency_cm-1": 20, "speed_km_per_s": 4.8, "lifetime_ps": 110, "percent_of_heat": 3.6}, {"branch": 1, "at": "q = (0, 0, 1/5)", "equivalent_wavevectors": 2, "frequency_cm-1": 12, "speed_km_per_s": 2.8, "lifetime_ps": 210, "percent_of_heat": 2.5}, {"branch": 2, "at": "q = (0, 0, 1/5)", "equivalent_wavevectors": 2, "frequency_cm-1": 12, "speed_km_per_s": 2.8, "lifetime_ps": 210, "percent_of_heat": 2.5}, {"branch": 3, "at": "q = (1/15, 0, 0)", "equivalent_wavevectors": 4, "frequency_cm-1": 25, "speed_km_per_s": 4.8, "lifetime_ps": 25, "percent_of_heat": 2.1}, {"branch": 3, "at": "q = (1/15, 1/15, 1/5)", "equivalent_wavevectors": 8, "frequency_cm-1": 38, "speed_km_per_s": 4.2, "lifetime_ps": 21, "percent_of_heat": 2.0}, {"branch": 3, "at": "q = (1/15, 0, 2/5)", "equivalent_wavevectors": 8, "frequency_cm-1": 44, "speed_km_per_s": 4.2, "lifetime_ps": 21, "percent_of_heat": 1.7}], "heat_capacity_weighted_anharmonic_linewidth_percent_of_frequency": 4.5, "that_linewidth_without_four_phonon_scattering_percent": 2.8, "cubic_forces_at_classical_thermal_displacements_percent_of_harmonic": 16, "four_phonon_percent_of_heat_carrying_phonons_scattering": 12, "tunnelling_percent_of_conductivity": 8}, "ground_state": {"method": "r²SCAN", "program": "dft", "energy_above_hull_meV_per_atom": 7, "magnetic_order": "none"}, "notes_on_the_results": {"notes": ["The conductivity would be 15% higher without four-phonon scattering, and 1% lower in the relaxation-time approximation.", "Our own correction for the longest sound waves, which phono3py's mesh samples poorly, gives 11% of the conductivity.", "The grains' walls are taken to scatter every phonon. The conductivity in grains includes 0.19 W/(m K) of tunnelling, which was calculated again with the walls' scattering added to the modes' widths. The values by axis within one grain include tunnelling.", "Tunnelling isn't calculated again for the mean values without four-phonon scattering and with one isotope of each element, but is held at 0.19 W/(m K).", "By the fitted force constants, the lowest optical mode at Γ is 82 cm⁻¹, moving the atoms mostly perpendicular to c, with 51% of its kinetic energy on Ca (35% on Ca1 and 16% on Ca3) and 41% on Bi; and the lowest mode of the waves that double the cell, at the zone-boundary point q = (0, 0, 1), is 43 cm⁻¹, moving the atoms mostly perpendicular to c, with 76% of its kinetic energy on Bi and 19% on Ca (12% on Ca3). A mode can be low because its atoms are heavy, so these shares needn't show which atom is held most loosely.", "At 300 K its phonons are strongly damped. Heat then also shifts their frequencies, which is left out, and can change the value by a third or more.", "A separate calculation of its harmonic spectrum, by frozen waves, found no imaginary mode at its own wavevectors."]}, "run_times": {"this_property": ["Drawing of randomly displaced supercells: 1 s on 4 vCPUs (Intel Xeon).", "r²SCAN single point, 142 runs: from 12 s (21 atoms, 12 k-points) to 38 s (35 atoms, 8 k-points) on 4 vCPUs (AMD EPYC), summing to 54 min.", "r²SCAN single point, 10 runs: from 11 s (21 atoms, 36 k-points) to 25 s (35 atoms, 3×3×3 k-mesh) on 16 vCPUs (AMD EPYC), summing to 2.6 min.", "r²SCAN DFPT permittivity and Born charges with their ground state (7 atoms, 100 k-points, 600-point k-mesh for the density and further k-points of its own for the field's response): 1.8 min on 4 vCPUs (AMD EPYC).", "phono3py and FourPhonon, phonon Boltzmann transport with three-phonon scattering and randomly sampled four-phonon processes, after a fit of force constants to given forces (7 atoms, 2,250 three-phonon q-points): 3.9 min on 16 vCPUs (Intel Xeon).", "Together these used 5.5 vCPU-hours."]}}